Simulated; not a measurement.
{"formula": "Hf3Co2Ru", "space_group": "P4/mmm", "property": "orbital make-up of the electronic states", "method": {"name": "r²SCAN, with Löwdin's projections of the states", "program": "our DFT code", "known_error": "In our tests on 61 crystals, our DFT code and VASP agreed within 0.05 eV on a centre and 1 point on a share nine times in ten, but another choice of orbitals often changes a share by 10 to 60% of itself, and typically moves a centre by 0.1 eV, or by 0.3 for an early metal's d and 0.7 for a metal's p."}, "notes": ["Our DFT code projects the states on free atoms' orbitals, made orthogonal by Löwdin's method, and our own script averages over energy, so counts and shares are approximate.", "A shell's centre is the mean energy of the middle 80% of its filled states, over all its element's atoms, and its marks are the means around their 10% and 90% points. Its count includes its share of the bonds, so a formally empty shell has one too.", "Energies are from the Fermi level, and states are counted down to −12 eV, or −17 for Hf 5d. A shell may have gaps between its marks, so its centre is a mean and needn't be a level. Weight in a distant band can pull a mark far out, and the centre too.", "Densities of states are of both spins, and are converged to about 5%, except beside narrow peaks and in dips. Those at the Fermi level are averaged over about 0.1 eV, so beside a steep edge they take in its tail.", "The rest of the states lies in shells that aren't named, such as most elements' outer s, or in no orbital, as between the atoms. Most metals' empty p shells aren't projected on, so their neighbours' counts and shares take in part of that weight.", "These states are calculated without spin–orbit coupling, which would split Hf 5d.", "The remaining notes are on the crystal's structure and ground state.", "r²SCAN puts the magnetic metals Cr, Fe and Co too low in energy beside many of their compounds, so one that has been made can seem unstable, most of all where that element is among its competing phases.", "r²SCAN can give a metal moments that are too large, or that the real one lacks, and can choose the wrong order."], "structure": {"cell": {"a": 3.187, "c": 9.604}, "sites": [["Hf", "1a", 0, 0, 0], ["Hf", "2g", 0, 0, 0.3297], ["Co", "2h", 0.5, 0.5, 0.1661], ["Ru", "1d", 0.5, 0.5, 0.5]], "relaxed_in": "r²SCAN", "starting_structure": "a calculated one from the Alexandria database"}, "values": {"filled_shells": {"Hf 5d": {"electrons_per_atom": 3.1, "centre_eV": -2.74, "lower_mark_eV": -4.6, "upper_mark_eV": -0.8}, "Co 3d": {"electrons_per_atom": 7.8, "centre_eV": -2.51, "lower_mark_eV": -3.9, "upper_mark_eV": -1.4}, "Ru 4d": {"electrons_per_atom": 7.4, "centre_eV": -2.85, "lower_mark_eV": -4.4, "upper_mark_eV": -1.5}}, "states_at_the_fermi_level_per_eV_per_atom": 0.36, "mean_states_per_eV_per_atom_in_ranges_from_the_fermi_level": {"−1.5 to 0 eV": 0.58, "−0.3 to 0 eV": 0.36, "0 to 0.3 eV": 0.4, "0 to 1.5 eV": 0.78}, "shares_at_the_fermi_level_percent": {"Hf 5d": 55, "Co 3d": 13, "Ru 4d": 9, "the rest": 23}, "states_at_the_fermi_level_per_eV_per_atom_of_its_element": {"Hf 5d": 0.4, "Co 3d": 0.14, "Ru 4d": 0.2}}, "ground_state": {"method": "r²SCAN", "program": "our DFT code", "energy_above_hull_meV_per_atom": 11, "magnetic_order": "ferromagnetic"}, "notes_on_the_results": {"notes": ["Within 1.5 eV of the Fermi level the density of states, per eV and atom and averaged over about 0.1 eV, is highest (1.68) at the lower end of that range. Within 1.5 eV of the Fermi level it is lowest (0.35) at −0.05 eV."]}, "run_times": {"this_property": ["Our DFT code, r²SCAN single point with density of states (6 atoms, 484 k-points, 3,087-point k-mesh for the density of states, spin-polarised): 29 s on 16 vCPUs (AMD EPYC)."]}}